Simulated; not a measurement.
{"formula": "Ge4Se3S", "space_group": "Pmn2_1", "property": "Bader charges", "method": {"name": "r²SCAN, with Bader's analysis of the density", "program": "our DFT code", "known_error": "In our tests on over 100 crystals, our DFT code's and VASP's mean charges of an element differed by 0.01 e in the median, and by about 0.3 e at most, in perchlorates, where our DFT code's match a calculation with all the electrons."}, "notes": ["A Bader charge is not an oxidation state: in a salt it's usually smaller, and in an alloy it also counts how the atoms share the space.", "Our own script averages the atoms' charges, and gives any maximum of the density on a bond between two like atoms of a non-metal or metalloid to those atoms."], "values": {"mean_charges_e": {"Ge": 0.74, "Se": -0.7, "S": -0.87}, "mean_basin_volumes_Å3": {"Ge": 19.1, "Se": 27.6, "S": 25.6}}, "structure": {"cell": {"a": 11.241, "b": 5.733, "c": 5.728}, "sites": [["Ge", "2a", 0, 0.2074, 0], ["Ge", "2a", 0, 0.7789, 0.4755], ["Ge", "4b", 0.2488, 0.7232, 0.9951], ["Se", "2a", 0, 0.2253, 0.5438], ["Se", "4b", 0.2499, 0.2703, 0.0458], ["S", "2a", 0, 0.7881, 0.0502]], "relaxed_in": "r²SCAN", "starting_structure": "a calculated one from the Alexandria database"}, "ground_state": {"method": "r²SCAN", "program": "our DFT code", "energy_above_hull_meV_per_atom": 94, "magnetic_order": "none"}, "notes_on_the_results": {"notes": ["The remaining notes are on the crystal's structure and ground state.", "At its size, the gap in r²SCAN is typically 20 to 40% too narrow, by our tests, and can be under half the real one."]}, "run_times": {"this_property": ["Our DFT code, r²SCAN single point with Bader charges (16 atoms, 100 k-points): 2.3 min on 4 vCPUs (Intel Xeon)."]}}